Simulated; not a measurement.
{"formula": "LaRuPdSi2", "space_group": "I-4m2", "property": "optical response and colour of a metal", "method": {"name": "r²SCAN", "program": "dft", "known_error": "In our tests on 21 metals, its reflectance near 633 nm missed the measured one by 4 percentage points in the median, but by 19 to 28 in copper, TiN and AuAl₂, and in an earlier test by 38 in VN."}, "notes": ["The spectrum is that of independent particles, without local fields or spin–orbit coupling. The free electrons' damping isn't calculated, but taken as 0.1 eV. The transitions between bands are smeared by 0.1 eV, and their lifetimes, which would smooth peaks and dips, are left out.", "A reflectance is a flat surface's at normal incidence, and the colour is that of its mirror reflection in daylight. They and ε are means over polarisations. The film is free-standing and has that mean ε, and the sunlight is AM1.5G. The sphere is far smaller than the wavelength, and a value for a range is a mean over photon energy.", "r²SCAN misplaces the f levels of La, so the transitions from or to them are unreliable.", "The lowest plasmon is taken as the first energy at which ε₁ rises through zero with an ε₂ under 2, or under 5 if that zero is sharp. The strongest peak of energy loss can lie far higher. Over 8 eV ε₁ often grazes zero, so the plasmon can be many eV wide, and another zero could have counted. Its energy hasn't been tested against measurement."], "values": {"unscreened_plasma_energy_of_free_electrons_eV": 3.94, "least_unscreened_plasma_energy_over_polarisations_eV": 3.37, "polarisation_of_plasmon_and_onset": "along c", "lowest_plasmon_eV": 15.14, "interband_onset_eV": null, "reflectance_percent": {"450 nm": 42, "550 nm": 48, "633 nm": 54, "650 nm": 54}, "permittivity_at_633_nm": {"ε1": -2.2, "ε2": 20}, "interband_ε2": {"0.5 eV": 41, "0.75 eV": 36, "1 eV": 30, "1.25 eV": 20, "1.5 eV": 18, "2 eV": 18, "3 eV": 10, "5 eV": 7.7}, "plasmonic_quality_−ε1/ε2_at_633_nm": 0.11, "colour_CIELAB": {"L*": 75, "a*": 4, "b*": 8, "C*": 9}, "sunlight_absorbed_by_an_opaque_piece_percent": 46, "daylight_through_a_10_nm_film_percent": 32, "width_of_hyperbolic_range_eV": 0.0, "absorption_of_a_small_sphere_in_water_um2_per_um3": {"400 to 700 nm": 18, "700 to 1350 nm": 6.6}, "mean_interband_ε2_from_800_to_2500_nm": 29}, "structure": {"cell": {"a": 4.143, "c": 10.418}, "sites": [["La", "2a", 0, 0, 0], ["Ru", "2c", 0, 0.5, 0.25], ["Pd", "2d", 0, 0.5, 0.75], ["Si", "4e", 0, 0, 0.3719]], "relaxed_in": "r²SCAN", "starting_structure": "a calculated one from the Open Quantum Materials Database"}, "ground_state": {"method": "r²SCAN", "program": "dft", "energy_above_hull_meV_per_atom": 44, "magnetic_order": "none"}, "notes_on_the_results": {"notes": ["The free electrons' plasma energy is 3.94 eV (3.4 across c and 4.9 along c). The plasmon is given for light polarised along c, where the crystal conducts best. That polarisation's ε₁ first rises through zero at 1.98 eV, but with an ε₂ of 10 that is too damped to count as a plasmon. The lowest zero that is sharp, or has little loss, is the plasmon at 15.14 eV.", "Up to 8 eV, the mean ε₂ of the transitions between bands has local peaks of 42 at 0.5 eV and 9.6 at 5.5 eV. For light polarised along c, the ε₂ of the transitions between bands is already over 1 at 0.3 eV, the lowest energy that is looked at, so no onset is given. A clear window, in which it stays under 1 just above the plasmon, is looked for only where the plasmon lies under 5 eV.", "At 633 nm, by axis, ε is −3.3 + 25i across c and −0.16 + 10i along c. Depending on the polarisation, it reflects 59% across c and 43% along c, a contrast of 16 points.", "The absorption of a small sphere of it in water has no strong, clear peak between 0.5 and 5 eV, but rises to 44 μm² per μm³ by 5 eV. The sphere's plasmon needs ε₁ near −3.5 and a small ε₂.", "From 0.55 eV to 1.90 eV, ε₁ is negative for one polarisation and positive for another, and that is the widest of several such stretches. But to count as hyperbolic it has to be larger in size than ε₂ in both, and no such range is 0.05 eV wide. Within that stretch it comes nearest at 0.80 eV, where ε is 13 + 35i across c and −51 + 40i along c."]}, "run_times": {"this_property": ["r²SCAN single point with independent-particle optics (5 atoms, 864 k-points, 77 bands, k·p interpolation between the k-points): 61 s on 4 vCPUs (AMD EPYC)."]}}